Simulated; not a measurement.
{"formula": "Sr2CoWO6", "space_group": "P-1", "property": "phonon spectrum", "method": {"name": "harmonic phonons by finite displacements in r²SCAN+U", "program": "Our DFT code for the forces and phonopy 4.13 for the interpolation, with our own scripts for the force constants and sums", "known_error": "In our tests of r²SCAN, 11 of 136 crystals with a measured structure had an imaginary mode, and in 7 crystals whose lowest mode was at 20i to 73i cm⁻¹, VASP's lay within 9 cm⁻¹ of it."}, "notes": ["The force constants are from frozen waves at 8 distinct wavevectors, on a superlattice that is at least 11 Å across.", "The LO–TO splitting is from Born charges and ε∞ found by perturbation theory in our DFT code with PBEsol+U, on the crystal as relaxed in PBEsol+U, with a U of 3.32 eV on Co and 6.2 eV on W, so the longitudinal modes and the highest frequency are less sure than the rest.", "The zone's boundary is listed only where a wave doubles the cell.", "The dispersion's lines are in the reciprocal axes of the conventional cell, and run from Γ up to the wave that doubles the primitive cell. A point with * is interpolated, which is least sure for the lowest branches, and can make a real mode imaginary. At ζ = 0 the longitudinal modes have their shift for that direction.", "A negative frequency is an imaginary one.", "Wavevectors q are in the reciprocal axes of the conventional cell.", "The values leave out spin–orbit coupling.", "The remaining notes are on the crystal's structure and ground state.", "The crystal's structure is within 0.1 Å of space group C2/m.", "In our tests on oxides, the gap in r²SCAN with a U missed measured ones by 0.5 eV on average, and was about as often too wide as too narrow.", "r²SCAN+U can choose the wrong magnetic order, or give one to a crystal that really has none.", "With a U, an order of the d orbitals can distort a crystal far more than it really does."], "caution": "Some of these results are doubtful; see the notes after them.", "structure": {"cell": {"a": 5.595, "b": 5.601, "c": 5.607, "alpha": 119.5, "beta": 90.37, "gamma": 119.93}, "sites": [["Sr", "2i", 0.2517, 0.4986, 0.7463], ["Co", "1a", 0, 0, 0], ["W", "1f", 0.5, 0, 0.5], ["O", "2i", 0.2243, 0.9924, 0.7031], ["O", "2i", 0.2674, 0.9499, 0.2039], ["O", "2i", 0.2888, 0.5213, 0.2874]], "relaxed_in": "r²SCAN+U (U = 2.3 eV on Co and 3 eV on W)", "starting_structure": "a calculated one from the Materials Project"}, "values": {"has_imaginary_modes": true, "most_imaginary_frequency_cm-1": -43, "most_imaginary_at": "q = (1/2, 1/2, 1/2)", "highest_frequency_cm-1": 842, "optical_frequencies_at_gamma_cm-1": [53, 62, 124, 132, 133, 135, 142, 153, 191, 214, 225, 238, 245, 255, 291, 301, 309, 326, 431, 441, 450, 588, 591, 605, 610, 622, 842], "frequencies_at_zone_boundary_cm-1": {"q = (1/2, 1/2, 1/2)": [-43, 79, 84, 101, 116, 123, 135, 137, 147, 157, 206, 209, 209, 239, 256, 261, 284, 295, 363, 383, 390, 407, 440, 470, 583, 598, 609, 623, 746, 823], "q = (0, 0, 1/2)": [62, 77, 92, 101, 108, 119, 134, 142, 148, 170, 171, 201, 203, 229, 236, 254, 258, 310, 321, 330, 406, 425, 442, 478, 535, 548, 638, 646, 770, 832], "q = (0, 1/2, 1/2)": [65, 84, 90, 97, 109, 127, 140, 152, 163, 171, 180, 217, 232, 239, 241, 251, 252, 273, 341, 354, 415, 427, 430, 456, 536, 541, 642, 651, 771, 828], "q = (1/2, 0, 0)": [66, 78, 91, 98, 114, 129, 139, 150, 159, 169, 180, 208, 225, 237, 248, 249, 254, 285, 332, 341, 412, 428, 432, 460, 538, 545, 639, 650, 770, 829], "q = (1/2, 1/2, 0)": [66, 86, 89, 97, 110, 121, 125, 128, 156, 172, 176, 199, 204, 227, 236, 258, 284, 285, 318, 330, 411, 427, 447, 471, 535, 545, 639, 644, 772, 831], "q = (1/2, 0, 1/2)": [73, 79, 88, 97, 101, 121, 131, 132, 139, 170, 206, 219, 229, 233, 240, 249, 270, 304, 372, 374, 392, 398, 447, 469, 584, 602, 608, 616, 747, 822], "q = (0, 1/2, 0)": [80, 84, 90, 98, 103, 114, 129, 134, 138, 180, 209, 218, 220, 230, 241, 251, 267, 306, 370, 377, 393, 397, 446, 468, 585, 602, 605, 618, 749, 821]}, "dispersion_cm-1": {"(ζ, 0, 0)": {"ζ = 0": [0, 0, 0, 53, 62, 129, 132, 135, 142, 151, 154, 191, 218, 230, 241, 252, 255, 291, 307, 326, 421, 431, 441, 450, 588, 591, 607, 622, 737, 842], "ζ = 1/4*": [45, 53, 84, 102, 114, 126, 128, 133, 136, 148, 160, 203, 221, 243, 246, 251, 259, 288, 309, 330, 423, 428, 441, 450, 556, 564, 629, 640, 752, 838], "ζ = 1/2": [66, 78, 91, 98, 114, 129, 139, 150, 159, 169, 180, 208, 225, 237, 248, 249, 254, 285, 332, 341, 412, 428, 432, 460, 538, 545, 639, 650, 770, 829]}, "(0, ζ, 0)": {"ζ = 0": [0, 0, 0, 53, 62, 132, 133, 135, 135, 142, 162, 191, 222, 225, 239, 253, 256, 294, 306, 316, 431, 433, 441, 450, 588, 591, 609, 613, 741, 842], "ζ = 1/4*": [62, 66, 90, 110, 113, 120, 122, 136, 137, 159, 160, 205, 212, 232, 241, 247, 263, 300, 326, 331, 424, 428, 441, 457, 586, 588, 606, 608, 755, 836], "ζ = 1/2": [80, 84, 90, 98, 103, 114, 129, 134, 138, 180, 209, 218, 220, 230, 241, 251, 267, 306, 370, 377, 393, 397, 446, 468, 585, 602, 605, 618, 749, 821]}, "(0, 0, ζ)": {"ζ = 0": [0, 0, 0, 53, 62, 124, 132, 135, 136, 142, 162, 191, 215, 228, 239, 255, 255, 291, 301, 319, 431, 440, 441, 450, 588, 591, 605, 616, 741, 842], "ζ = 1/4*": [38, 54, 94, 100, 114, 118, 127, 131, 132, 140, 142, 201, 216, 230, 243, 253, 263, 303, 307, 315, 422, 433, 440, 466, 557, 562, 627, 637, 753, 840], "ζ = 1/2": [62, 77, 92, 101, 108, 119, 134, 142, 148, 170, 171, 201, 203, 229, 236, 254, 258, 310, 321, 330, 406, 425, 442, 478, 535, 548, 638, 646, 770, 832]}}, "density_of_states": {"bin_width_cm-1": 50, "percent_of_modes": [1, 11, 16, 8, 14, 8, 6, 4, 7, 5, 2, 5, 7, 0, 0, 3, 3], "percent_imaginary": 0.1}, "mean_frequency_cm-1": null, "zero_point_energy_meV_per_atom": null, "vibrational_entropy_J_per_K_mol_atoms": null, "isochoric_heat_capacity_J_per_K_mol_atoms": null}, "measured": ["Measured on Sr2CoWO6 (I4/m): highest zone-centre phonon 850 cm⁻¹ (powder, 295 K, unpolarised Raman scattering)."], "ground_state": {"method": "r²SCAN+U", "program": "our DFT code", "energy_above_hull_meV_per_atom": 0, "magnetic_order": "antiferromagnetic"}, "notes_on_the_results": {"notes": ["There are imaginary modes at 1 of the 8 wavevectors that were calculated. The lowest calculated mode is 43i cm⁻¹ at q = (1/2, 1/2, 1/2). It has 61% of its kinetic energy on O and 39% on Sr. O moves furthest. So the crystal would distort at 0 K, unless zero-point motion prevents it. Heat can make such a structure stable, which harmonic phonons can't show.", "The optical frequencies at Γ are without the shift of the longitudinal modes, which takes none above the highest.", "The sums over the modes don't count as values, since they need every mode to be real. With every imaginary mode, which is 0.1% of all, taken as a real one of the same size, the sums over the zone give a mean frequency of 314 cm⁻¹, a zero-point energy of 58.5 meV per atom, and at 298 K an entropy of 23.4 and a heat capacity of 20.0 J/(K·mol of atoms). The lowest gap in the spectrum runs from 478 to 535 cm⁻¹.", "The forces are those of its calculated antiferromagnetic order at 0 K.", "Its d or f orbitals are ordered, and how its modes split depends on which of their states the search found.", "The remaining notes are on the crystal's structure and ground state.", "The crystal's relaxation began in space group I4/m with 10 atoms in the primitive cell, and didn't keep that symmetry."]}, "run_times": {"this_property": ["Our DFT code, r²SCAN+U single point, 151 runs (spin-polarised): from 31 s (20 atoms, 96 k-points) to 2.5 min (40 atoms, 48 k-points) on 16 vCPUs, summing to 3.6 h.", "Our DFT code, PBEsol+U single point, 4 runs (20 atoms, spin-polarised): from 11 s (24 k-points, light settings) to 21 s (32 k-points) on 4 vCPUs (AMD EPYC), summing to 59 s.", "Our DFT code, PBEsol+U search for the lowest filling of the orbitals, 2 runs (20 atoms, 12 k-points, spin-polarised, light settings): 8 to 69 s each on 4 vCPUs (AMD EPYC).", "Our DFT code, PBEsol+U relaxation, 2 runs (20 atoms, spin-polarised): 25 s (32 k-points, 9 steps) and 29 s (168 k-points, 2 steps) on 16 vCPUs (AMD EPYC).", "Our DFT code, PBEsol+U single point with band energies, 2 runs (20 atoms, 168 k-points, spin-polarised): 23 s (bands at 21 k-points) and 43 s (bands at 155 k-points) on 16 vCPUs (AMD EPYC).", "Our DFT code, PBEsol+U DFPT permittivity and Born charges with their ground state (20 atoms, 75 k-points, 144-point k-mesh for the field's response in a reduced basis, spin-polarised): 4.7 min on 16 vCPUs (AMD EPYC).", "phonopy, phonon spectrum and thermal properties from given force constants (10 atoms): 6 s on 4 vCPUs (AMD EPYC).", "phonopy, phonon density of states from given force constants (10 atoms): 3 s on 4 vCPUs (AMD EPYC).", "phonopy, phonon dispersion from given force constants (10 atoms): 2 s on 4 vCPUs (AMD EPYC).", "Together these used 60 vCPU-hours."]}}